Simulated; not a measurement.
{"formula": "Ca2Mg3Ga2", "space_group": "C2/m", "property": "Bader charges", "method": {"name": "r²SCAN, with Bader's analysis of the density", "program": "our DFT code", "known_error": "In our tests on over 100 crystals, our DFT code's and VASP's mean charges of an element differed by 0.01 e in the median, and by about 0.3 e at most, in perchlorates, where our DFT code's match a calculation with all the electrons."}, "notes": ["Sites are numbered by element in the order of the structure's list, and are given only where an element's atoms differ by 0.05 e or more.", "A Bader charge is not an oxidation state: in a salt it's usually smaller, and in an alloy it also counts how the atoms share the space.", "Our own script averages the atoms' charges, and gives any maximum of the density on a bond between two like atoms of a non-metal or metalloid to those atoms.", "Electrons between the atoms, as in an electride, count as an atom's unless the density has a maximum there."], "structure": {"cell": {"a": 10.817, "b": 4.546, "c": 7.167, "beta": 101.82}, "sites": [["Ca", "4i", 0.3752, 0, 0.6406], ["Mg", "2a", 0, 0, 0], ["Mg", "4i", 0.3171, 0, 0.1306], ["Ga", "4i", 0.0882, 0, 0.6621]], "relaxed_in": "r²SCAN", "starting_structure": "a calculated one from the Alexandria database"}, "values": {"mean_charges_e": {"Ca": 1.32, "Mg": 0.76, "Ga": -2.46}, "charges_of_unlike_sites_e": {"Mg1": 0.82, "Mg2": 0.72}, "mean_basin_volumes_Å3": {"Ca": 16.1, "Mg": 17.0, "Ga": 44.7}}, "ground_state": {"method": "r²SCAN", "program": "our DFT code", "energy_above_hull_meV_per_atom": 33, "magnetic_order": "none"}, "run_times": {"this_property": ["Our DFT code, r²SCAN single point with Bader charges (7 atoms, 576 k-points): 14 s on 16 vCPUs (Intel Xeon)."]}}